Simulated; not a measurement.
{"material": "amorphous SiO₂/largely crystalline HfO₂ with an oxide layer of 75% Ta and 25% Mo", "family": "dipole layers between amorphous silica and largely crystalline hafnia", "design": {"dopant": "Mo", "codopant": "Ta", "share": 75}, "added_cations_1e14_per_cm2": {"Mo": 1.81, "Ta": 5.44}, "method": "Learned potentials made this structure. NEP89 quenched the two films, and PET-MAD relaxed them, and then, with every mass set to 25 u, melted the middle of the stack at 5000 K, held it at 3200 K for 4.5 ps, cooled it to 1400 K in 9 ps and then to 100 K, and relaxed it. r²SCAN at 500 eV (PAW, Γ point, dipole correction) then relaxed it for up to 12 steps, towards 0.12 eV/Å. Atoms tagged 0 stayed where the potentials put them, and those tagged 2 moved as one body. The undoped stacks' and crystalline oxides' values were calculated beforehand in the DFT code, with the same PAW files. A threshold shift is the vacuum step of a blank, which is the same stack with a layer of HfO₂, less this stack's.", "check_against_measurements": "This method missed its check: for six elements, differences between mean shifts were 0.32 V off, where 0.25 was allowed and predicting no change gives 0.44. That supports a large change's direction, and not its size. The other quantities are unchecked. No measured shift was compared for Mo.", "limits": "There is no silicon channel, gate metal or fixed charge, and the layer was put at the interface by hand. The potentials have no explicit long-range electrostatics. PET-MAD's energies favour large dipoles more than r²SCAN's do, so it probably exaggerates differences between layers. The slab's free faces can set its gap. The melt's height is fixed by an assumed volume for each oxide, which the added thickness mostly repeats.", "note": "This is one small glass. Its step scatters from glass to glass by 0.6 to 1.2 V, depending on the layer, so only the mean of many is a prediction. A state's shares are as the DFT code divides it among the atoms, and another division would give other shares.", "zero_of_the_shifts": "The blank only adds HfO₂ to HfO₂, which should shift nothing, yet its vacuum step lies 0.26 ± 0.05 V from that of the stack with no layer, for an unknown cause. So the zero of these shifts is unsure by about that much, and those from the blank were mostly more negative than the measured ones.", "threshold_shift_of_all_cells_V": {"mean": -0.332, "standard_error": 0.071, "cells": 123, "mean_from_the_stack_with_no_layer": -0.061}, "r2SCAN": {"vacuum_step_hafnia_less_silica_eV": -1.966, "slab_gap_eV": 2.591, "highest_filled_state_shares": {"Si": 0.0, "O": 0.94, "Hf": 0.01, "Ta": 0.04, "Mo": 0.0}, "lowest_empty_state_shares": {"Si": 0.0, "O": 0.36, "Hf": 0.01, "Ta": 0.13, "Mo": 0.51}, "threshold_shift_V": 0.423, "largest_force_left_eV_per_angstrom": 0.335, "dopants": {"Mo": {"effective_coordination_number": 3.99, "oxygen_bond_angstrom": 1.798, "share_of_its_oxygens_on_Si": 0.0, "share_of_its_oxygens_on_Hf": 0.0}, "Ta": {"effective_coordination_number": 4.87, "oxygen_bond_angstrom": 1.93, "share_of_its_oxygens_on_Si": 0.28, "share_of_its_oxygens_on_Hf": 0.41}}, "Si_O_Si_bridges": 44, "oxygens_on_one_Si": 8, "O_O_bonds": 0}, "structure_from_the_learned_potentials": {"cell_angstrom": [10.5, 10.5, 30.0], "elements": "Si O Si Si Si O O O O Si O O Si O O O O O Si O O Si O O Si Si O Si O Si O O O O Si O O Si O Si O O O Si Si O Si Si Si O Si O O O Si O O O O O O O O Si O O O O O Si O O Hf O Hf O O O O O O Hf O O O Hf Hf O Hf O O Hf Hf Hf O O Hf O Hf O O Hf Hf Hf O Hf O O O Hf O O Hf Hf Hf O O O O O O Hf O O Hf O O O O O O O O O O Hf O O Hf Hf O O O O O O O Ta O O O O Ta Mo Mo O Ta O O O Ta Ta O O O O O O O O O Ta O", "tags": "00001001110001000001110011011001110110111000011011000011100110111100100022121212221221212222211121112112212222112212212112211122222111111211111111111111111111111111111111111", "positions_angstrom": [[8.664, 9.329, 6.268], [10.185, 8.838, 6.207], [7.684, 6.596, 6.121], [7.259, 2.282, 8.547], [7.804, 8.996, 11.635], [2.057, 10.131, 6.189], [5.978, 1.662, 7.753], [2.784, 5.469, 11.256], [4.45, 7.46, 11.932], [2.823, 2.39, 9.084], [9.453, 3.037, 5.274], [3.985, 9.291, 7.664], [4.941, 5.082, 6.294], [10.119, 10.296, 9.491], [10.035, 4.465, 7.523], [1.264, 8.725, 8.253], [8.048, 9.364, 7.788], [1.68, 3.224, 8.32], [7.469, 8.053, 8.588], [3.739, 9.927, 12.568], [3.588, 7.297, 9.497], [2.163, 10.011, 12.18], [6.226, 5.941, 5.778], [8.746, 0.332, 5.658], [5.292, 4.374, 9.211], [3.996, 6.401, 10.797], [8.416, 2.32, 7.432], [9.196, 0.762, 10.406], [4.184, 3.212, 9.34], [5.539, 1.998, 6.208], [4.389, 0.881, 5.937], [4.627, 2.928, 15.513], [0.108, 8.007, 10.825], [7.879, 1.392, 9.717], [3.386, 0.126, 6.979], [2.289, 1.987, 10.524], [0.55, 4.913, 9.993], [2.026, 5.938, 6.142], [8.56, 10.415, 11.614], [4.835, 9.041, 11.778], [6.772, 3.714, 9.129], [6.88, 1.986, 5.285], [7.811, 8.13, 5.52], [4.512, 8.522, 8.966], [0.859, 4.606, 8.437], [10.136, 1.932, 11.003], [1.125, 2.086, 11.621], [1.22, 8.806, 6.631], [1.272, 4.966, 11.45], [5.231, 5.402, 10.454], [9.922, 4.499, 5.894], [8.8, 5.603, 5.499], [1.813, 5.718, 7.743], [5.887, 7.891, 8.447], [0.94, 8.897, 15.866], [1.219, 3.56, 12.237], [6.342, 9.217, 12.296], [4.932, 5.23, 7.898], [3.539, 5.602, 5.676], [1.982, 9.767, 10.578], [1.49, 0.911, 12.663], [0.9, 5.006, 5.378], [4.825, 9.497, 10.217], [0.714, 9.089, 9.777], [7.765, 8.254, 10.175], [8.654, 8.158, 12.707], [4.967, 3.49, 5.984], [1.839, 7.519, 5.889], [1.346, 8.854, 12.924], [8.409, 1.913, 5.861], [7.998, 6.759, 7.736], [3.024, 1.074, 8.222], [6.238, 5.178, 23.2], [7.349, 3.428, 22.909], [4.566, 10.3, 20.592], [10.071, 10.426, 22.712], [3.432, 1.571, 20.556], [7.68, 1.679, 24.723], [0.726, 4.985, 20.939], [4.871, 1.676, 24.675], [10.07, 3.421, 22.708], [3.573, 10.426, 24.298], [3.418, 9.964, 18.671], [2.101, 10.425, 22.906], [7.351, 10.43, 22.91], [1.899, 8.565, 19.324], [0.986, 1.675, 23.189], [3.394, 5.175, 20.847], [0.988, 8.676, 23.191], [2.429, 8.677, 24.721], [2.428, 1.678, 24.715], [8.825, 3.426, 24.296], [0.988, 5.174, 23.19], [9.781, 3.36, 20.66], [0.739, 1.675, 21.076], [5.922, 8.63, 21.019], [6.238, 8.68, 23.198], [9.645, 3.949, 15.507], [9.705, 7.026, 20.621], [5.966, 5.193, 21.023], [4.822, 10.428, 22.715], [4.538, 6.908, 20.565], [1.858, 5.289, 19.245], [8.825, 10.428, 24.298], [7.682, 5.177, 24.726], [1.944, 1.609, 19.191], [10.123, 1.677, 24.668], [4.872, 5.177, 24.674], [2.1, 6.926, 22.908], [6.235, 1.679, 23.199], [3.111, 6.864, 19.023], [4.414, 8.201, 16.549], [3.574, 6.925, 24.3], [3.571, 3.426, 24.299], [9.859, 0.001, 20.575], [10.068, 6.925, 22.708], [4.872, 8.675, 24.671], [6.357, 6.157, 15.446], [2.428, 5.176, 24.72], [0.369, 2.882, 18.959], [5.922, 1.782, 21.046], [8.828, 6.926, 24.299], [7.682, 8.682, 24.725], [8.495, 0.19, 18.822], [4.442, 3.487, 20.671], [3.369, 8.655, 20.825], [4.82, 6.926, 22.715], [10.123, 5.174, 24.665], [4.82, 3.426, 22.716], [2.1, 3.428, 22.903], [10.124, 8.671, 24.667], [7.519, 0.681, 15.275], [8.367, 6.964, 19.067], [2.158, 9.94, 15.368], [0.813, 10.424, 19.107], [7.172, 8.666, 19.184], [8.675, 5.188, 20.801], [7.35, 6.929, 22.915], [7.084, 1.728, 19.386], [7.247, 5.302, 19.329], [5.693, 3.579, 19.069], [5.89, 6.939, 19.016], [8.64, 8.837, 20.659], [0.651, 8.731, 21.061], [3.08, 3.511, 18.905], [0.529, 5.928, 12.486], [8.12, 5.003, 17.181], [8.057, 4.971, 15.162], [10.118, 9.798, 16.219], [8.618, 1.661, 20.852], [0.6, 6.969, 19.237], [3.17, 1.537, 17.381], [4.522, 2.984, 17.395], [4.699, 6.442, 16.036], [6.066, 1.788, 14.884], [5.999, 10.455, 19.215], [8.558, 0.086, 16.789], [5.691, 1.457, 13.306], [8.365, 3.45, 19.037], [1.73, 8.501, 17.23], [10.427, 7.604, 12.941], [3.552, 9.982, 16.661], [9.286, 1.867, 17.03], [7.07, 3.386, 14.614], [4.406, 5.008, 17.132], [4.863, 0.292, 15.682], [8.86, 6.057, 14.024], [3.68, 6.211, 14.733], [7.457, 9.099, 17.21], [0.678, 4.864, 17.611], [0.364, 7.77, 14.872], [9.684, 3.731, 17.379], [6.146, 1.978, 17.37]]}, "structure_after_r2SCAN": {"cell_angstrom": [10.5, 10.5, 30.0], "elements": "Si O Si Si Si O O O O Si O O Si O O O O O Si O O Si O O Si Si O Si O Si O O O O Si O O Si O Si O O O Si Si O Si Si Si O Si O O O Si O O O O O O O O Si O O O O O Si O O Hf O Hf O O O O O O Hf O O O Hf Hf O Hf O O Hf Hf Hf O O Hf O Hf O O Hf Hf Hf O Hf O O O Hf O O Hf Hf Hf O O O O O O Hf O O Hf O O O O O O O O O O Hf O O Hf Hf O O O O O O O Ta O O O O Ta Mo Mo O Ta O O O Ta Ta O O O O O O O O O Ta O", "tags": "00001001110001000001110011011001110110111000011011000011100110111100100022121212221221212222211121112112212222112212212112211122222111111211111111111111111111111111111111111", "positions_angstrom": [[8.664, 9.329, 6.268], [10.185, 8.838, 6.207], [7.684, 6.596, 6.121], [7.259, 2.282, 8.547], [7.823, 8.965, 11.625], [2.057, 10.131, 6.189], [5.978, 1.662, 7.753], [2.665, 5.642, 11.378], [4.5, 7.466, 11.926], [2.817, 2.388, 9.081], [9.453, 3.037, 5.274], [3.985, 9.291, 7.664], [4.941, 5.082, 6.294], [10.154, 10.383, 9.454], [10.035, 4.465, 7.523], [1.264, 8.725, 8.253], [8.048, 9.364, 7.788], [1.68, 3.224, 8.32], [7.469, 8.053, 8.588], [3.774, 9.91, 12.54], [3.569, 7.317, 9.514], [2.213, 10.026, 12.165], [6.226, 5.941, 5.778], [8.746, 0.332, 5.658], [5.269, 4.368, 9.213], [3.954, 6.421, 10.824], [8.416, 2.32, 7.432], [9.207, 0.79, 10.416], [4.176, 3.196, 9.325], [5.539, 1.998, 6.208], [4.389, 0.881, 5.937], [3.761, 2.774, 15.569], [0.135, 8.084, 10.754], [7.882, 1.402, 9.734], [3.386, 0.126, 6.979], [2.276, 2.0, 10.524], [0.558, 4.9, 9.999], [2.026, 5.938, 6.142], [8.643, 10.355, 11.597], [4.883, 9.041, 11.764], [6.754, 3.711, 9.133], [6.88, 1.986, 5.285], [7.811, 8.13, 5.52], [4.512, 8.522, 8.966], [0.859, 4.606, 8.437], [10.138, 1.943, 11.061], [1.14, 2.102, 11.646], [1.22, 8.806, 6.631], [1.204, 4.984, 11.489], [5.125, 5.359, 10.478], [9.922, 4.499, 5.894], [8.8, 5.603, 5.499], [1.813, 5.718, 7.743], [5.887, 7.891, 8.447], [0.302, 8.854, 15.824], [1.257, 3.576, 12.268], [6.382, 9.254, 12.285], [4.932, 5.23, 7.898], [3.539, 5.602, 5.676], [2.006, 9.816, 10.559], [1.528, 0.911, 12.67], [0.9, 5.006, 5.378], [4.849, 9.499, 10.206], [0.751, 9.196, 9.722], [7.788, 8.233, 10.166], [8.659, 8.071, 12.664], [4.967, 3.49, 5.984], [1.839, 7.519, 5.889], [1.476, 8.804, 12.889], [8.409, 1.913, 5.861], [7.998, 6.759, 7.736], [3.024, 1.074, 8.222], [5.391, 4.998, 23.202], [6.503, 3.248, 22.911], [3.755, 10.146, 20.604], [9.224, 10.246, 22.714], [2.598, 1.418, 20.652], [6.833, 1.499, 24.725], [-0.103, 4.842, 20.931], [4.024, 1.496, 24.677], [9.223, 3.241, 22.71], [2.727, 10.245, 24.3], [2.506, 9.98, 18.832], [1.255, 10.245, 22.908], [6.504, 10.25, 22.912], [1.085, 8.425, 19.347], [0.139, 1.495, 23.191], [2.563, 5.035, 20.834], [0.141, 8.495, 23.193], [1.583, 8.496, 24.723], [1.582, 1.498, 24.717], [7.979, 3.245, 24.298], [0.141, 4.994, 23.192], [8.974, 3.168, 20.644], [-0.086, 1.491, 21.08], [5.092, 8.417, 20.991], [5.392, 8.5, 23.2], [8.778, 4.055, 15.5], [8.895, 6.852, 20.611], [5.131, 5.056, 21.03], [3.975, 10.248, 22.718], [3.73, 6.727, 20.553], [1.046, 5.12, 19.241], [7.978, 10.248, 24.3], [6.835, 4.996, 24.728], [1.138, 1.42, 19.258], [9.277, 1.496, 24.67], [4.025, 4.997, 24.676], [1.253, 6.745, 22.91], [5.389, 1.499, 23.201], [2.325, 6.707, 18.941], [3.818, 8.358, 17.011], [2.727, 6.744, 24.302], [2.725, 3.245, 24.301], [9.007, -0.156, 20.567], [9.222, 6.744, 22.71], [4.025, 8.495, 24.673], [5.525, 6.198, 15.899], [1.582, 4.995, 24.722], [-0.42, 2.72, 18.968], [5.079, 1.569, 21.063], [7.981, 6.746, 24.301], [6.835, 8.502, 24.727], [7.741, 0.189, 18.77], [3.604, 3.318, 20.694], [2.548, 8.456, 20.824], [3.974, 6.746, 22.717], [9.277, 4.994, 24.667], [3.974, 3.246, 22.718], [1.254, 3.247, 22.905], [9.277, 8.491, 24.669], [6.737, 0.548, 15.348], [7.527, 6.781, 19.114], [1.425, 10.006, 15.416], [-0.047, 10.24, 19.112], [6.334, 8.459, 19.134], [7.868, 4.983, 20.788], [6.503, 6.749, 22.917], [6.258, 1.559, 19.396], [6.464, 5.072, 19.323], [4.911, 3.376, 19.15], [5.043, 6.728, 18.906], [7.807, 8.694, 20.583], [-0.189, 8.551, 21.065], [2.254, 3.316, 18.969], [0.27, 5.874, 12.46], [7.311, 4.849, 17.331], [7.056, 4.892, 15.226], [9.378, 9.581, 16.146], [7.779, 1.489, 20.905], [-0.2, 6.822, 19.224], [2.367, 1.409, 17.405], [3.719, 2.871, 17.431], [3.95, 6.525, 16.634], [5.245, 1.634, 14.985], [5.194, 10.265, 19.214], [7.869, -0.046, 16.773], [5.023, 1.444, 13.354], [7.576, 3.214, 19.037], [1.066, 8.464, 17.214], [10.478, 7.676, 12.719], [2.749, 9.989, 16.77], [8.639, 1.754, 16.903], [6.159, 3.271, 14.861], [3.634, 4.822, 17.344], [4.065, 0.184, 15.677], [7.398, 5.803, 13.806], [2.876, 6.48, 15.353], [6.817, 8.944, 17.241], [-0.103, 4.71, 17.61], [0.024, 7.757, 14.692], [8.883, 3.614, 17.341], [5.334, 1.836, 17.399]]}, "run_times": ["melt and quench of 2 cells with the learned potential PET-MAD, 64 runs (173 atoms): 2,261 to 5,002 s each on 4 vCPUs (AMD EPYC, Intel Xeon).", "r²SCAN relaxation, 128 runs (173 atoms): 143 to 1,154 s each on 16 vCPUs (AMD EPYC, Intel Xeon).", "HSE06 single point, 4 runs (173 atoms): 465 to 1,065 s each on 16 vCPUs (AMD EPYC, Intel Xeon)."]}